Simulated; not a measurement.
{"material": "amorphous SiO₂/largely crystalline HfO₂ with an oxide layer of 75% Gd and 25% In", "family": "dipole layers between amorphous silica and largely crystalline hafnia", "design": {"dopant": "Gd", "codopant": "In", "share": 25}, "added_cations_1e14_per_cm2": {"Gd": 5.44, "In": 1.81}, "method": "Learned potentials made this structure. NEP89 quenched the two films, and PET-MAD relaxed them, and then, with every mass set to 25 u, melted the middle of the stack at 5000 K, held it at 3200 K for 4.5 ps, cooled it to 1400 K in 9 ps and then to 100 K, and relaxed it. r²SCAN in VASP at 420 eV (PAW, Γ point, dipole correction) then relaxed it for up to 12 steps, towards 0.12 eV/Å. Atoms tagged 0 stayed where the potentials put them, and those tagged 2 moved as one body. A threshold shift is the vacuum step of a blank, which is the same stack with a layer of HfO₂, less this stack's. The learned potential is poor for open 4f shells, so it melted Y in place of Gd, and only the DFT relaxation tells the two apart. There Gd is trivalent, with its 4f electrons held in the core, so their levels are left out of the gap. Our DFT code has no PAW file of Eu, Gd or Yb with 4f in the core, so VASP calculated these cells. The undoped ones are our DFT code's.", "check_against_measurements": "This method missed its check: for six elements, differences between mean shifts were 0.32 V off, where 0.25 was allowed and predicting no change gives 0.44. That supports a large change's direction, and not its size. The other quantities are unchecked. Measured with Gd alone, in other stacks: about −0.35 V from a cap of unknown dose, though +0.11 V without the gate's silicon overlayer (Caraveo-Frescas et al., Applied Physics Letters, 2012). No measured shift was compared for In.", "limits": "There is no silicon channel, gate metal or fixed charge, and the layer was put at the interface by hand. The potentials have no explicit long-range electrostatics. PET-MAD's energies favour large dipoles more than r²SCAN's do, so it probably exaggerates differences between layers. The slab's free faces can set its gap. The melt's height is fixed by an assumed volume for each oxide, which the added thickness mostly repeats.", "note": "This is one small glass. Its step scatters from glass to glass by 0.6 to 1.2 V, depending on the layer, so only the mean of many is a prediction. A state's shares are of its weight inside VASP's PAW spheres, and another division would give other shares.", "zero_of_the_shifts": "The blank only adds HfO₂ to HfO₂, which should shift nothing, yet its vacuum step lies 0.26 ± 0.05 V from that of the stack with no layer, for an unknown cause. So the zero of these shifts is unsure by about that much, and those from the blank were mostly more negative than the measured ones.", "threshold_shift_of_all_cells_V": {"mean": -0.324, "standard_error": 0.075, "cells": 127, "mean_from_the_stack_with_no_layer": -0.064}, "r2SCAN": {"vacuum_step_hafnia_less_silica_eV": -2.253, "slab_gap_eV": 2.006, "highest_filled_state_shares": {"Si": 0.01, "O": 0.92, "Hf": 0.01, "Gd": 0.06, "In": 0.0}, "lowest_empty_state_shares": {"Si": 0.0, "O": 0.34, "Hf": 0.18, "Gd": 0.01, "In": 0.46}, "threshold_shift_V": 1.401, "largest_force_left_eV_per_angstrom": 0.07, "dopants": {"Gd": {"effective_coordination_number": 5.3, "oxygen_bond_angstrom": 2.29, "share_of_its_oxygens_on_Si": 0.46, "share_of_its_oxygens_on_Hf": 0.68}, "In": {"effective_coordination_number": 3.81, "oxygen_bond_angstrom": 2.059, "share_of_its_oxygens_on_Si": 0.25, "share_of_its_oxygens_on_Hf": 0.75}}, "Si_O_Si_bridges": 41, "oxygens_on_one_Si": 14, "O_O_bonds": 0}, "structure_from_the_learned_potentials": {"cell_angstrom": [10.5, 10.5, 29.0], "elements": "Si O Si O O O O O O Si O O O O Si Si O Si O Si O O O O Si O Si Si O O Si O O Si Si Si O O O Si O Si O O O Si Si Si Si O O O O O O O O O O O Si Si O O Si O O Si O O O O O O O Hf Hf O O Hf O O O Hf O O Hf O Hf O O Hf O Hf O O Hf Hf O O Hf O O Hf O O O O Hf Hf Hf O O O O O Hf O Hf O O O O O O O O Hf Hf O O O Hf Hf Hf O O O O O O Hf Hf O Gd Gd O Gd O Gd O O O In O O Gd O In Gd O O O O", "tags": "00010100001101010001111001111001111101100101001000011001000111011110001111212111112121212121211111221211212122221112212222211211122122121222122211111111111111111111", "positions_angstrom": [[9.522, 5.212, 6.358], [1.116, 10.161, 7.569], [8.882, 2.516, 6.351], [2.787, 1.311, 12.354], [2.77, 6.05, 5.526], [0.983, 9.815, 16.643], [8.828, 3.955, 5.574], [6.67, 3.954, 8.924], [2.35, 8.626, 5.644], [1.227, 9.735, 5.979], [6.812, 2.394, 15.173], [8.597, 6.953, 10.14], [7.623, 1.512, 6.084], [4.651, 8.165, 10.096], [9.323, 7.994, 6.298], [3.209, 4.44, 9.118], [2.025, 3.406, 5.263], [4.542, 7.228, 8.809], [2.175, 1.933, 7.314], [2.902, 1.321, 13.995], [8.435, 1.247, 10.632], [0.553, 1.849, 9.244], [0.44, 2.957, 11.644], [5.944, 7.46, 7.99], [6.15, 8.318, 6.61], [3.154, 10.384, 14.721], [1.64, 6.632, 14.343], [9.773, 7.829, 9.466], [2.707, 0.471, 9.659], [8.635, 5.38, 7.726], [1.447, 2.0, 5.857], [6.751, 9.853, 10.162], [6.1, 2.267, 10.874], [7.582, 1.066, 14.483], [0.903, 8.146, 11.818], [0.39, 3.265, 10.091], [1.71, 0.561, 5.136], [4.184, 3.173, 9.434], [6.227, 8.352, 12.209], [3.375, 7.465, 6.094], [9.518, 6.581, 5.516], [7.434, 1.946, 11.747], [7.717, 8.217, 6.19], [4.09, 5.786, 9.491], [3.365, 7.484, 7.719], [2.111, 4.739, 6.239], [2.858, 0.127, 11.263], [8.258, 4.146, 8.701], [6.875, 0.624, 7.25], [3.033, 4.495, 7.535], [9.944, 7.774, 7.804], [7.298, 10.146, 15.146], [2.008, 7.348, 12.866], [5.924, 9.937, 6.702], [8.842, 2.826, 7.949], [9.45, 9.392, 9.925], [4.935, 7.755, 5.639], [0.576, 4.932, 6.738], [10.242, 9.147, 5.61], [0.695, 7.546, 10.286], [8.226, 10.4, 9.722], [5.714, 2.694, 9.356], [5.98, 1.523, 8.243], [1.719, 9.54, 11.634], [5.572, 9.173, 10.983], [9.43, 4.086, 9.886], [5.24, 7.901, 15.39], [1.67, 0.915, 8.466], [10.326, 1.927, 5.979], [8.086, 10.448, 8.096], [1.732, 4.216, 9.756], [4.382, 10.092, 11.569], [5.313, 4.78, 15.558], [1.576, 6.137, 20.151], [1.376, 4.654, 23.86], [10.187, 8.399, 17.179], [8.381, 6.099, 22.329], [5.211, 0.852, 20.151], [9.14, 1.523, 14.789], [10.125, 5.428, 19.412], [3.15, 6.476, 14.928], [1.126, 3.781, 19.43], [6.624, 2.264, 21.854], [6.945, 4.464, 14.224], [1.369, 2.211, 23.797], [0.602, 8.347, 18.969], [3.125, 3.507, 23.436], [8.966, 3.765, 19.148], [6.626, 3.514, 23.44], [0.812, 5.282, 14.094], [4.879, 9.905, 23.856], [10.175, 2.131, 19.646], [10.123, 7.506, 21.839], [2.407, 8.043, 19.535], [8.316, 1.115, 20.103], [3.194, 9.792, 19.141], [3.048, 4.698, 19.493], [3.284, 1.248, 19.505], [6.629, 10.234, 22.043], [8.382, 9.911, 23.854], [6.915, 10.478, 18.836], [3.129, 4.978, 22.044], [3.197, 7.521, 17.793], [6.504, 6.985, 19.64], [10.125, 10.233, 22.032], [8.373, 9.404, 17.788], [3.124, 2.256, 21.848], [0.692, 7.338, 15.48], [4.879, 0.848, 22.334], [10.129, 8.76, 23.422], [1.377, 0.845, 22.321], [10.118, 2.26, 21.842], [6.401, 8.866, 19.725], [9.976, 1.599, 17.767], [8.338, 6.208, 20.135], [8.377, 2.218, 23.806], [4.879, 6.096, 22.333], [3.311, 1.438, 17.544], [3.13, 8.759, 23.426], [6.639, 7.512, 21.848], [3.132, 7.505, 21.844], [3.131, 10.23, 22.036], [4.873, 4.657, 23.864], [4.725, 6.073, 20.138], [1.358, 1.084, 20.181], [1.378, 7.463, 23.792], [7.825, 4.894, 16.016], [9.688, 5.728, 15.537], [6.94, 8.614, 16.315], [8.388, 7.468, 23.804], [6.628, 4.984, 22.05], [6.123, 5.882, 13.112], [8.377, 0.852, 22.328], [1.378, 6.091, 22.325], [4.464, 6.282, 16.576], [4.872, 2.214, 23.81], [6.157, 6.918, 17.665], [4.884, 7.464, 23.802], [8.378, 4.662, 23.861], [10.128, 4.978, 22.04], [6.584, 2.139, 17.998], [6.634, 8.761, 23.432], [10.124, 3.508, 23.432], [1.38, 9.905, 23.847], [10.29, 3.33, 13.537], [4.749, 2.822, 16.423], [4.298, 3.211, 19.703], [8.423, 3.014, 16.902], [3.991, 2.363, 14.546], [3.424, 9.741, 16.771], [3.566, 4.74, 17.611], [9.999, 8.091, 12.582], [10.174, 3.8, 15.891], [6.356, 2.748, 19.905], [7.172, 0.846, 12.921], [8.731, 5.427, 13.722], [8.131, 7.044, 12.214], [5.676, 9.964, 17.33], [0.415, 1.164, 16.001], [4.593, 7.362, 13.364], [7.914, 3.227, 12.639], [1.4, 1.913, 14.424], [10.103, 6.208, 17.651], [8.647, 7.611, 15.91]]}, "structure_after_r2SCAN": {"cell_angstrom": [10.5, 10.5, 29.0], "elements": "Si O Si O O O O O O Si O O O O Si Si O Si O Si O O O O Si O Si Si O O Si O O Si Si Si O O O Si O Si O O O Si Si Si Si O O O O O O O O O O O Si Si O O Si O O Si O O O O O O O Hf Hf O O Hf O O O Hf O O Hf O Hf O O Hf O Hf O O Hf Hf O O Hf O O Hf O O O O Hf Hf Hf O O O O O Hf O Hf O O O O O O O O Hf Hf O O O Hf Hf Hf O O O O O O Hf Hf O Gd Gd O Gd O Gd O O O In O O Gd O In Gd O O O O", "tags": "00010100001101010001111001111001111101100101001000011001000111011110001111212111112121212121211111221211212122221112212222211211122122121222122211111111111111111111", "positions_angstrom": [[9.522, 5.212, 6.358], [1.116, 10.161, 7.569], [8.882, 2.516, 6.351], [2.653, 1.211, 12.21], [2.77, 6.05, 5.526], [0.838, 9.485, 16.451], [8.828, 3.955, 5.574], [6.67, 3.954, 8.924], [2.35, 8.626, 5.644], [1.227, 9.735, 5.979], [6.636, 2.145, 14.992], [8.563, 6.938, 10.115], [7.623, 1.512, 6.084], [4.66, 8.131, 10.126], [9.323, 7.994, 6.298], [3.201, 4.445, 9.112], [2.025, 3.406, 5.263], [4.542, 7.228, 8.809], [2.175, 1.933, 7.314], [2.754, 1.154, 13.836], [8.44, 1.211, 10.576], [0.563, 1.85, 9.233], [0.482, 2.926, 11.596], [5.944, 7.46, 7.99], [6.15, 8.318, 6.61], [3.038, 10.197, 14.507], [1.498, 6.394, 14.226], [9.763, 7.786, 9.445], [2.729, 0.403, 9.587], [8.635, 5.38, 7.726], [1.447, 2.0, 5.857], [6.813, 9.752, 10.17], [6.053, 2.207, 10.828], [7.428, 0.817, 14.348], [0.902, 8.035, 11.746], [0.401, 3.275, 10.062], [1.71, 0.561, 5.136], [4.169, 3.175, 9.422], [6.17, 8.287, 12.242], [3.375, 7.465, 6.094], [9.518, 6.581, 5.516], [7.374, 1.815, 11.663], [7.717, 8.217, 6.19], [4.091, 5.785, 9.493], [3.365, 7.484, 7.719], [2.111, 4.739, 6.239], [2.882, 0.026, 11.163], [8.258, 4.146, 8.701], [6.875, 0.624, 7.25], [3.033, 4.495, 7.535], [9.944, 7.774, 7.804], [7.117, 9.881, 14.966], [1.912, 7.136, 12.778], [5.924, 9.937, 6.702], [8.842, 2.826, 7.949], [9.501, 9.36, 9.907], [4.935, 7.755, 5.639], [0.576, 4.932, 6.738], [10.242, 9.147, 5.61], [0.677, 7.431, 10.231], [8.261, 10.342, 9.701], [5.694, 2.698, 9.328], [5.98, 1.523, 8.243], [1.854, 9.336, 11.544], [5.601, 9.146, 10.999], [9.431, 4.085, 9.883], [5.027, 7.697, 15.243], [1.67, 0.915, 8.466], [10.326, 1.927, 5.979], [8.086, 10.448, 8.096], [1.722, 4.245, 9.739], [4.441, 10.147, 11.483], [5.197, 4.545, 15.389], [1.379, 5.81, 19.918], [1.185, 4.282, 23.602], [10.005, 8.137, 17.028], [8.19, 5.727, 22.072], [4.991, 0.522, 19.928], [8.972, 1.26, 14.737], [9.935, 5.092, 19.221], [3.009, 6.206, 14.782], [0.963, 3.448, 19.205], [6.433, 1.892, 21.596], [6.813, 4.282, 14.076], [1.178, 1.839, 23.54], [0.451, 8.086, 18.79], [2.934, 3.135, 23.179], [8.823, 3.426, 18.944], [6.435, 3.142, 23.183], [0.639, 5.078, 13.947], [4.688, 9.533, 23.599], [10.0, 1.791, 19.432], [9.932, 7.134, 21.581], [2.243, 7.735, 19.338], [8.156, 0.749, 19.894], [3.006, 9.475, 18.906], [2.839, 4.388, 19.225], [3.067, 0.914, 19.259], [6.438, 9.861, 21.786], [8.191, 9.539, 23.597], [6.721, 10.156, 18.668], [2.938, 4.606, 21.787], [3.046, 7.163, 17.647], [6.319, 6.662, 19.409], [9.934, 9.861, 21.775], [8.174, 9.086, 17.633], [2.933, 1.884, 21.591], [0.569, 7.064, 15.401], [4.688, 0.476, 22.077], [9.938, 8.388, 23.165], [1.186, 0.473, 22.064], [9.927, 1.888, 21.585], [6.151, 8.529, 19.501], [9.84, 1.238, 17.586], [8.134, 5.844, 19.914], [8.186, 1.846, 23.548], [4.688, 5.724, 22.076], [3.076, 1.12, 17.313], [2.939, 8.387, 23.169], [6.448, 7.14, 21.59], [2.941, 7.133, 21.586], [2.94, 9.857, 21.778], [4.682, 4.285, 23.607], [4.574, 5.696, 19.905], [1.166, 0.735, 19.959], [1.187, 7.091, 23.534], [7.701, 4.62, 15.871], [9.546, 5.476, 15.432], [6.776, 8.346, 16.134], [8.198, 7.096, 23.547], [6.437, 4.612, 21.793], [5.991, 5.693, 12.975], [8.186, 0.48, 22.07], [1.187, 5.719, 22.068], [4.31, 6.009, 16.377], [4.681, 1.842, 23.553], [6.01, 6.632, 17.443], [4.693, 7.092, 23.545], [8.187, 4.29, 23.604], [9.937, 4.606, 21.783], [6.417, 1.798, 17.813], [6.443, 8.389, 23.175], [9.933, 3.136, 23.175], [1.189, 9.533, 23.59], [10.142, 3.112, 13.439], [4.583, 2.566, 16.277], [4.063, 2.876, 19.418], [8.281, 2.681, 16.696], [3.803, 2.226, 14.381], [3.294, 9.394, 16.526], [3.404, 4.446, 17.371], [10.0, 8.075, 12.52], [10.087, 3.588, 15.817], [6.113, 2.465, 19.683], [7.102, 0.649, 12.764], [8.586, 5.266, 13.622], [8.106, 6.995, 12.212], [5.525, 9.691, 17.141], [0.33, 0.847, 15.85], [4.438, 7.157, 13.15], [7.845, 3.058, 12.594], [1.231, 1.657, 14.272], [9.873, 5.979, 17.523], [8.488, 7.375, 15.702]]}, "run_times": ["melt and quench of 2 cells with the learned potential PET-MAD, 64 runs (164 atoms): 2,525 to 8,018 s each on 4 vCPUs (AMD EPYC, Intel Xeon).", "r²SCAN relaxation in VASP, 128 runs (164 atoms): 1,011 to 12,956 s each on 16 vCPUs (AMD EPYC, Intel Xeon).", "HSE06 single point in VASP, 4 runs (164 atoms): 1,352 to 2,880 s each on 16 vCPUs (AMD EPYC)."]}